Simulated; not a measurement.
{"series": "Capture at the levels of Ge_La in hexagonal La₂O₃", "what_changes": "the charge", "about": "These values are gathered from the members' own records, and the series may have further members that aren't given here. A pair of members is compared in the methods that have both. The methods disagree on it if two put it in opposite orders, each by more than any stated margin, and it's otherwise too close to tell if one is within that margin. Signs are counted likewise. A percentage is null where the mean size is within the margin. Agreement between methods doesn't show that they're right.", "quantities": [{"quantity": "the level above the valence band, in eV", "methods_and_checks": ["DFT, in supercells of 120 to 224 sites, with the screened hybrid HSE06, r²SCAN with 1/ε∞ of exact exchange (DD-r²SCAN), the middle-range hybrid HISS and plain r²SCAN. Each has its own band edges and its own curves, along the line between the two charges' minima. A small v is a vacancy. HSE06's levels passed their lab check, missing 55 measured ones, mostly in Si, Ge and GaN, by 0.13 eV on average (10% of the gap), while HISS's and r²SCAN's failed it. HSE06's differences within a host missed by 0.14 eV, nearly their own mean size, its only three in oxides were about 0.4 eV too shallow, and no gate oxide or silicon nitride was checked."], "members": [{"member": "(+1/0)", "note": "0 is never the stable charge.", "HSE06": 4.03, "DD-r²SCAN": 4.53, "HISS": 4.74, "r²SCAN": 3.18}, {"member": "(-1/-2)", "note": "-2 is never the stable charge. Its own record has further notes.", "HSE06": 4.78, "DD-r²SCAN": 5.29, "HISS": 5.45, "r²SCAN": 4.08}, {"member": "(-2/-3)", "note": "-2 is never the stable charge. Its own record has further notes. In Ge_La(-3), Ge has left its site.", "HSE06": 4.17, "DD-r²SCAN": 4.71, "HISS": 4.8, "r²SCAN": 3.47}], "agreement": {"margin": 0.03, "all methods": {"on_each_member's_sign": {"agree": 3, "disagree": 0}, "on_each_pair's_order": {"agree": 3, "disagree": 0}}, "DD-r²SCAN against HSE06": {"on_each_member's_sign": {"agree": 3, "disagree": 0}, "on_each_pair's_order": {"agree": 3, "disagree": 0}, "mean_difference": 0.517, "mean_absolute_difference_as_percent_of_the_mean_size": 11.9, "mean_absolute_difference_in_changes_between_members_as_percent_of_their_mean_size": 5.3}, "HISS against HSE06": {"on_each_member's_sign": {"agree": 3, "disagree": 0}, "on_each_pair's_order": {"agree": 3, "disagree": 0}, "mean_difference": 0.67, "mean_absolute_difference_as_percent_of_the_mean_size": 15.5, "mean_absolute_difference_in_changes_between_members_as_percent_of_their_mean_size": 10.7}, "r²SCAN against HSE06": {"on_each_member's_sign": {"agree": 3, "disagree": 0}, "on_each_pair's_order": {"agree": 3, "disagree": 0}, "mean_difference": -0.75, "mean_absolute_difference_as_percent_of_the_mean_size": 17.3, "mean_absolute_difference_in_changes_between_members_as_percent_of_their_mean_size": 20.0}}}, {"quantity": "the mean of the two charges' relaxation energies, in eV", "methods_and_checks": ["DFT, in supercells of 120 to 224 sites, with the screened hybrid HSE06, r²SCAN with 1/ε∞ of exact exchange (DD-r²SCAN), the middle-range hybrid HISS and plain r²SCAN. Each has its own band edges and its own curves, along the line between the two charges' minima. A small v is a vacancy. These missed their lab check: 20 in HSE06, mostly in GaN, were too large by 0.17 eV on average (53% of their mean), as an offset and not a factor, though changes within a host were good to 28%."], "members": [{"member": "(+1/0)", "note": "0 is never the stable charge. HSE06's, DD-r²SCAN's, HISS's and r²SCAN's rest on an extended curve.", "HSE06": 1.8, "DD-r²SCAN": 1.88, "HISS": 2.09, "r²SCAN": 1.65}, {"member": "(-1/-2)", "note": "-2 is never the stable charge. Its own record has further notes. HSE06's, DD-r²SCAN's, HISS's and r²SCAN's rest on an extended curve.", "HSE06": 1.99}, {"member": "(-2/-3)", "note": "-2 is never the stable charge. Its own record has further notes. In Ge_La(-3), Ge has left its site.", "HSE06": 0.93, "DD-r²SCAN": 0.94, "HISS": 0.97, "r²SCAN": 0.86}]}, {"quantity": "the classical barrier to capturing an electron, in eV, where the level is in the gap and the curves give one under 2.5", "methods_and_checks": ["DFT, in supercells of 120 to 224 sites, with the screened hybrid HSE06, r²SCAN with 1/ε∞ of exact exchange (DD-r²SCAN), the middle-range hybrid HISS and plain r²SCAN. Each has its own band edges and its own curves, along the line between the two charges' minima. A small v is a vacancy. These missed their lab check: half of 16 in HSE06 were 0.12 to 2.3 eV where the measured activation energy is under 0.09, so a high one doesn't show that the real capture is slow."], "members": [{"member": "(+1/0)", "note": "0 is never the stable charge. HSE06's, DD-r²SCAN's, HISS's and r²SCAN's rest on an extended curve.", "HSE06": 0.03, "DD-r²SCAN": 0.01, "r²SCAN": 0.04}, {"member": "(-1/-2)", "note": "-2 is never the stable charge. Its own record has further notes. HSE06's, DD-r²SCAN's and r²SCAN's rest on an extended curve."}, {"member": "(-2/-3)", "note": "-2 is never the stable charge. Its own record has further notes. In Ge_La(-3), Ge has left its site.", "HSE06": 0.0, "DD-r²SCAN": 0.03, "HISS": 0.0, "r²SCAN": 0.0}]}, {"quantity": "the classical barrier to capturing a hole, in eV, where the level is in the gap and the curves give one under 2.5", "methods_and_checks": ["DFT, in supercells of 120 to 224 sites, with the screened hybrid HSE06, r²SCAN with 1/ε∞ of exact exchange (DD-r²SCAN), the middle-range hybrid HISS and plain r²SCAN. Each has its own band edges and its own curves, along the line between the two charges' minima. A small v is a vacancy. These missed their lab check: half of 16 in HSE06 were 0.12 to 2.3 eV where the measured activation energy is under 0.09, so a high one doesn't show that the real capture is slow."], "members": [{"member": "(+1/0)", "note": "0 is never the stable charge."}, {"member": "(-1/-2)", "note": "-2 is never the stable charge. Its own record has further notes. HSE06's is over 2.5."}, {"member": "(-2/-3)", "note": "-2 is never the stable charge. Its own record has further notes. In Ge_La(-3), Ge has left its site. HSE06's is over 2.5."}]}]}